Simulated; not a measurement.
{"formula": "NaMnNpBr6", "space_group": "P-31c", "property": "relaxed structure and formation energy", "method": {"name": "r²SCAN+U+rVV10 (U = 1.7 eV on Mn)", "program": "dft", "known_error": "On oxides and halides with a U in our tests, it missed measured formation enthalpies by 0.03 eV per atom and volumes by 2% on average."}, "notes": ["A learned potential took the relaxation's first steps, and DFT finished it. No distortion of lower symmetry was looked for, except any that an order of spins or orbitals brings, so the crystal may be unstable against one.", "The values with spin–orbit coupling rest on a further run, with no atom moved and the spins started along c. All the others leave it out. With Pa to Cm we haven't tested the coupling's effect on the formation energy against measurement, and it can differ much between functionals and between programs.", "The hull is built from a list of measured and predicted phases of these elements, in the same method. Most of those were relaxed by a learned potential and then loosely by DFT, which in a few left the potential's cell as it was.", "The energies of the metals with a U, and of O₂, F₂ and Cl₂, each have a shift that is fitted to measured formation enthalpies.", "Our list of phases has no other structure of this formula, so none was compared.", "A partly filled 5f shell has several states in r²SCAN, and a calculation can end in one that is up to 0.1 eV per atom above the lowest, with another gap and another ranking of the magnetic orders.", "The moments on neptunium are the spins alone, without the orbital moment, which opposes the spin and is usually as large or larger. The real moments on neptunium, and their order, may be quite different, or they may vanish.", "Neptunium has no stable isotope, so this crystal is radioactive.", "Its gap is called direct or indirect in the zone of the magnetic cell, which is twice as large as the crystal's primitive cell and folds its bands. r²SCAN puts the filled 5f levels of neptunium too high and the empty ones too low, so the real gap may be much wider than r²SCAN's, as it was by 1.5 to 2 eV in our tests of three dioxides.", "r²SCAN+U+rVV10 can choose the wrong magnetic order, or give one to a crystal that really has none."], "caution": "Some of these results are doubtful; see the notes after them.", "structure": {"cell": {"a": 7.081, "c": 12.82}, "sites": [["Na", "2b", 0, 0, 0], ["Mn", "2c", "1/3", "2/3", 0.25], ["Np", "2d", "2/3", "1/3", 0.25], ["Br", "12i", 0.0217, 0.3594, 0.127]], "relaxed_in": "r²SCAN+U+rVV10 (U = 1.7 eV on Mn)", "before_relaxation": {"source": "a calculated one from the Alexandria database", "space_group": "P-31c", "cell": {"a": 7.17, "c": 13.313}, "sites": [["Na", "2b", 0, 0, 0], ["Mn", "2c", "1/3", "2/3", 0.25], ["Np", "2d", "2/3", "1/3", 0.25], ["Br", "12i", 0.0208, 0.3641, 0.1319]]}}, "values": {"formation_energy_eV_per_atom": -1.638, "energy_above_hull_meV_per_atom": 49, "band_gap_eV": 1.92, "gap_is_direct": true, "least_direct_gap_eV": 1.92, "density_g_per_cm3": 4.74, "volume_Å3_per_atom": 30.93, "magnetic_order": "antiferromagnetic", "kind_of_order_is_decided_in_this_method": true, "net_moment_μB_per_formula_unit": 0.0, "formation_energy_with_spin_orbit_eV_per_atom": -1.605, "band_gap_with_spin_orbit_eV": 1.83, "dimensions_of_bonding": 3, "is_polar": false, "nearest_neighbours_Å": {"Mn–Br": 2.7, "Np–Br": 2.89, "Na–Br": 2.96}, "neighbours": {"Na": "6 Br at 2.96 Å [NaBr₆ octahedron]", "Mn": "6 Br at 2.70 Å [MnBr₆ octahedron]", "Np": "6 Br at 2.89 Å [NpBr₆ octahedron, angles 82 to 93°]", "Br": "1 Mn at 2.70 Å, 1 Np at 2.89 Å and 1 Na at 2.96 Å"}, "lowest_mixture_of_other_formulas": [{"formula": "NpBr3", "space_group": "P6_3/m", "share_of_atoms": 0.444, "formation_energy_eV_per_atom": -1.952, "structure_is_from": "the Materials Project"}, {"formula": "MnBr2", "space_group": "P-3m1", "share_of_atoms": 0.333, "formation_energy_eV_per_atom": -1.259, "structure_is_from": "the Materials Project"}, {"formula": "NaBr", "space_group": "Fm-3m", "share_of_atoms": 0.222, "formation_energy_eV_per_atom": -1.8, "structure_is_from": "the Materials Project"}], "energy_above_that_mixture_meV_per_atom": 49}, "notes_on_the_results": {"notes": ["Through its 6 Br, Na shares corners with 6 Mn and 6 Np. Through its 6 Br, Mn shares edges with 3 Np, and corners with 6 Na. Through its 6 Br, Np shares edges with 3 Mn, and corners with 6 Na.", "The formation energy is relative to bcc Na, Mn's fitted energy, α-Np and solid Br₂.", "In its magnetic order, a distortion strains the crystal by up to 0.4% and shifts atoms by up to 0.02 Å, which is averaged out in the structure that is given.", "Occupations of the d shells' natural orbitals, out of 1 for each spin, with U = 1.7 eV on Mn: Mn, majority 1.00 × 5 and minority 0.10 × 2, 0.02 × 3."]}, "run_times": {"relaxation_and_ground_state": ["The learned potential PET-OMat, first guess at the structure, which DFT may not use (18 atoms): 8 s on 4 vCPUs (Intel Xeon).", "r²SCAN+U+rVV10 single point, 11 runs (spin-polarised): from 34 s (36 atoms, 16 k-points, light settings) to 14 min (36 atoms, 45 k-points) on 16 vCPUs, summing to 33 min.", "r²SCAN+U+rVV10 single point, 5 runs (18 atoms, 32 k-points, spin-polarised, light settings): 51 s to 1.9 min each on 4 vCPUs (Intel Xeon), summing to 6.9 min.", "r²SCAN+U+rVV10 relaxation, 2 runs (spin-polarised, 6 steps): 1.8 min (18 atoms, 32 k-points) and 19 min (36 atoms, 8 k-points) on 16 vCPUs (Intel Xeon).", "r²SCAN+U+rVV10 relaxation, with its SCF unconverged (36 atoms, 8 k-points, spin-polarised): 6.0 min on 16 vCPUs (Intel Xeon).", "r²SCAN+U+rVV10 single point with band energies, 3 runs (36 atoms, spin-polarised): from 7.3 min (6 k-points, bands at 11 k-points) to 20 min (45 k-points, bands at 57 k-points) on 16 vCPUs (Intel Xeon), summing to 46 min.", "r²SCAN+U+rVV10+SOC single point with band energies (36 atoms, 6 k-points, bands at 11 k-points): 26 min on 32 vCPUs (Intel Xeon).", "Together these used 43 vCPU-hours."]}}